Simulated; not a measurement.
{"formula": "ZnMoPoO6", "space_group": "P2_12_12", "property": "spin–orbit splittings at the band edges", "method": {"name": "r²SCAN with spin–orbit coupling", "program": "dft", "known_error": "In our tests on 11 semiconductors with no atom heavier than tellurium, r²SCAN's split-off energies were typically 5% under the measured ones (in Carrier and Wei, arXiv:cond-mat/0403409), while its gaps are usually too narrow, and its spin splittings have had only one test against measurement (Sakano et al., arXiv:1205.3005)."}, "notes": ["The bands, and so the gap, were made self-consistent with spin–orbit coupling, with no atom moved.", "Coordinates of k are in the reciprocal axes of the conventional cell.", "The remaining notes are on the crystal's structure and ground state.", "Nearly all the compounds of Po from which the hull is built are copies of like elements' compounds, so a missing competing phase is likelier than usual.", "In a wide-gap oxide of Ti, V, Nb, Ta, Mo or W, the gap in r²SCAN+rVV10 is typically 0 to 15% below the measured edge of absorption, by our tests.", "With spin–orbit coupling a gap in r²SCAN+rVV10 is usually too narrow, so it needn't be nearer the real one than the gap without."], "values": {"r²SCAN_gap_without_the_coupling_eV": 3.06, "r²SCAN_gap_with_the_coupling_eV": 2.95, "valence_top_at": "near k = (0.15, 0.07, 0.5)", "conduction_bottom_at": "near k = (0.46, 0, 0.5)", "valence_spin_splitting_meV": 22, "conduction_spin_splitting_meV": 29, "conduction_spin_splitting_coefficient_α_eV_Å": 0.33}, "structure": {"cell": {"a": 5.074, "b": 5.326, "c": 8.655}, "sites": [["Zn", "2a", 0, 0, 0.0205], ["Mo", "2b", 0, 0.5, 0.6909], ["Po", "2b", 0, 0.5, 0.2635], ["O", "4c", 0.1491, 0.2874, 0.5678], ["O", "4c", 0.2344, 0.6825, 0.1109], ["O", "4c", 0.2378, 0.1696, 0.2081]], "relaxed_in": "r²SCAN+rVV10", "starting_structure": "a guess, made by putting other elements into another crystal's structure, with its cell estimated from like compounds, by learned potentials and a fit to DFT's volumes"}, "ground_state": {"method": "r²SCAN+rVV10", "program": "dft", "energy_above_hull_meV_per_atom": 32, "magnetic_order": "none"}, "notes_on_the_results": {"notes": ["Without the coupling, neither edge is a threefold level that lies clear of the other bands, so no split-off energy is given.", "Spins at the valence edge: the band's two branches lie 22 meV apart. The edge lies 0.200 Å⁻¹ from the zone-boundary point k = (0, 0, 0.5), where time reversal makes them meet, and 28 meV higher than the band there. That is more than the splitting, so the edge has been moved by something else, and no linear coefficient describes it. Close to that point the band's branches part by 2αk, with α of 0.10 eV Å along [1 0 0] and next to nothing across it, which doesn't count as the edge's.", "Spins at the conduction edge: the band's two branches lie 29 meV apart. The edge lies 0.045 Å⁻¹ from the zone-boundary point k = (0.5, 0, 0.5), where time reversal makes them meet, and 7.0 meV lower than the band there. Near that point they part by 2αk, with a linear coefficient α of 0.33 eV Å along [1 0 0] and next to nothing across it. The spins keep mostly to one axis, along [1 0 0]. Their component along it makes up 100% of their squared length, with each direction of k weighted by its splitting squared. Rashba's pattern makes up 0% of the spins' squared length, with the same weights."]}, "run_times": {"this_property": ["r²SCAN single point, 2 runs (18 atoms): 26 s (36 k-points) and 58 s (150 k-points) on 4 vCPUs (Intel Xeon).", "r²SCAN single point with band energies (18 atoms, 36 k-points, bands at 72 k-points): 23 s on 16 vCPUs (Intel Xeon).", "r²SCAN single point with band energies, 2 runs (18 atoms, 36 k-points): 61 s (bands at 41 k-points) and 95 s (bands at 37 k-points) on 4 vCPUs (Intel Xeon).", "r²SCAN+SOC single point with band energies (18 atoms, 36 k-points, with a search for the band edges over many further k-points): 3.8 min on 16 vCPUs (AMD EPYC).", "Together these used 83 vCPU-minutes."]}}